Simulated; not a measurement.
{"conductor": "Al2Sc (C15)", "space_group": "Fd-3m (227)", "shape": "a free-standing (100) film with both faces ending in Al", "atoms_in_the_bare_cut's_repeat": "Al12Sc5", "nominal_thickness_nm_at_r²SCAN's_lattice": 1.07, "series": ["The (100) films of Al2Sc (C15) with both faces ending in Al", "Conductors' bare films of about 1.15 nm in thickness"], "about": "The ballistic conductance counts the channels that are open along the current, with the atoms at rest. It's the most that this perfect periodic structure could pass, with ideal contacts, and isn't a resistivity: a real line conducts far less once it's longer than a mean free path, and roughness can scatter its surface's states most.", "method": "Plane-wave PAW DFT in VASP, in r²SCAN, PBEsol and RPBE, at 450 eV, with the datasets Al and Sc_sv, about 15 Å of vacuum and no dipole correction. The structure is r²SCAN's, and in PBEsol and RPBE it's scaled evenly to that method's own bulk volume, without being relaxed again. The self-consistent run, which gives the work function, has a Gaussian smearing of 0.06 eV, and k-points that span 60 Å or more. In its fixed potential we took the bands and their slopes at 405 k-points in r²SCAN, on a mesh that is 3 times as fine near the Fermi level. Our own script then continued each level linearly across its cell of that mesh, found the chemical potential at 300 K, and averaged the number of open channels over the electrons' energies. The bulk's values are calculated likewise, along the same direction. The nominal thickness is that of a layer that holds the conductor's atoms at the bulk's mean volume for an atom. The excess energy is at 0 K, over as much of the bulk crystal as its atoms make, with the rest as Al metal. That is a lower bound, as the conductor may form a richer compound before it can stand beside that element. 1 fΩ m² is 10⁻¹⁵ Ω m², and one quantum is 77.5 µS.", "structure_found_by": "It's a flat cut through the crystal. It keeps r²SCAN's bulk lattice along its plane, in the shortest repeat. PBEsol relaxed all its atoms, both as cut and from a shaken start with no symmetry. The shaken one ended no lower, to within 6 meV, so r²SCAN then relaxed the other. Longer repeats and other packings weren't searched, so it needn't be the lowest form, and a real film might reconstruct or break up. r²SCAN's relaxation has 0.1 eV of smearing, and k-points that span 40 Å or more. With those it also tried a start with parallel moments and one with mixed signs. No moment of 0.1 μB stayed that lowers the cell by 3 meV, so the final runs start with no spin.", "tests": "Our sums gave free electrons' exact conductance within 1% in one, two and three dimensions, but they can miscount at a node or a small gap, usually upwards, unless the mesh there is very fine. Several metals' bulk conductances are within about 1% of those that a second code, our DFT code, gave by another method, and CoSi's and CuAl2's within 3%. A finer mesh moved most tested bulks' by at most about 1%. In seven films, of Cu, Ru, Mo, NiAl, MoP, CoSi and NbAs, a cutoff of 600 eV, 5 Å more vacuum, denser k-points or a finer mesh for the bands moved r²SCAN's conductance by at most 1.1%, its excess energy by 0.4% and its work function by 0.03 eV (0.7%). ", "lab_check": "The conductance hasn't been checked against measurements. The work functions missed our check, on 24 clean faces of ten elements, in films of 1.5 nm or more, against Derry, Kern and Worth's recommended values (as arXiv:1902.07811 quotes them). On average r²SCAN's were 0.28 eV (5.9%) off, PBEsol's 0.20 eV (4.2%) and RPBE's 0.41 eV (8.7%), mostly too low, where our mark was 5%. Their changes between faces were 38 to 43% off, against a mark of 35%, though about 89% had the right sign.", "results": {"r²SCAN": {"ballistic_conductance_along": {"[011]": {"in_quanta_of_2e2_over_h_per_nm_of_width": 4.74, "per_area_of_the_cross_section_per_fOhm_m2": 0.343, "the_bulk's_per_fOhm_m2": 0.544, "over_the_bulk's": 0.63, "quanta_with_the_chemical_potential_shifted_by_eV": {"-0.2": 4.68, "-0.1": 5.1, "+0.1": 5.13, "+0.2": 5.85}, "conductivity_over_the_bulk's_if_all_states_had_one_lifetime": 0.373}, "[01-1]": {"in_quanta_of_2e2_over_h_per_nm_of_width": 4.74, "per_area_of_the_cross_section_per_fOhm_m2": 0.343, "the_bulk's_per_fOhm_m2": 0.544, "over_the_bulk's": 0.63, "quanta_with_the_chemical_potential_shifted_by_eV": {"-0.2": 4.68, "-0.1": 5.1, "+0.1": 5.13, "+0.2": 5.85}, "conductivity_over_the_bulk's_if_all_states_had_one_lifetime": 0.373}}, "density_of_states_at_the_chemical_potential_per_eV_and_atom_of_the_conductor": 0.671, "the_bulk's_density_of_states": 0.564, "work_function_eV": 4.3, "excess_energy_eV_per_atom": 0.297, "excess_energy_per_nominal_surface_J_m2": 1.42}, "PBEsol": {"lengths_scaled_by": 0.9965, "ballistic_conductance_along": {"[011]": {"in_quanta_of_2e2_over_h_per_nm_of_width": 5.1, "per_area_of_the_cross_section_per_fOhm_m2": 0.37, "the_bulk's_per_fOhm_m2": 0.545, "over_the_bulk's": 0.68, "quanta_with_the_chemical_potential_shifted_by_eV": {"-0.2": 4.74, "-0.1": 5.11, "+0.1": 5.39, "+0.2": 5.88}, "conductivity_over_the_bulk's_if_all_states_had_one_lifetime": 0.415}, "[01-1]": {"in_quanta_of_2e2_over_h_per_nm_of_width": 5.1, "per_area_of_the_cross_section_per_fOhm_m2": 0.37, "the_bulk's_per_fOhm_m2": 0.545, "over_the_bulk's": 0.68, "quanta_with_the_chemical_potential_shifted_by_eV": {"-0.2": 4.74, "-0.1": 5.11, "+0.1": 5.39, "+0.2": 5.88}, "conductivity_over_the_bulk's_if_all_states_had_one_lifetime": 0.415}}, "density_of_states_at_the_chemical_potential_per_eV_and_atom_of_the_conductor": 0.782, "the_bulk's_density_of_states": 0.627, "work_function_eV": 4.28, "excess_energy_eV_per_atom": 0.311, "excess_energy_per_nominal_surface_J_m2": 1.49}, "RPBE": {"lengths_scaled_by": 1.0119, "ballistic_conductance_along": {"[011]": {"in_quanta_of_2e2_over_h_per_nm_of_width": 5.09, "per_area_of_the_cross_section_per_fOhm_m2": 0.364, "the_bulk's_per_fOhm_m2": 0.533, "over_the_bulk's": 0.683, "quanta_with_the_chemical_potential_shifted_by_eV": {"-0.2": 4.75, "-0.1": 5.26, "+0.1": 5.36, "+0.2": 5.8}, "conductivity_over_the_bulk's_if_all_states_had_one_lifetime": 0.419}, "[01-1]": {"in_quanta_of_2e2_over_h_per_nm_of_width": 5.09, "per_area_of_the_cross_section_per_fOhm_m2": 0.364, "the_bulk's_per_fOhm_m2": 0.533, "over_the_bulk's": 0.683, "quanta_with_the_chemical_potential_shifted_by_eV": {"-0.2": 4.75, "-0.1": 5.26, "+0.1": 5.36, "+0.2": 5.8}, "conductivity_over_the_bulk's_if_all_states_had_one_lifetime": 0.419}}, "density_of_states_at_the_chemical_potential_per_eV_and_atom_of_the_conductor": 0.789, "the_bulk's_density_of_states": 0.631, "work_function_eV": 4.14, "excess_energy_eV_per_atom": 0.26, "excess_energy_per_nominal_surface_J_m2": 1.21}}, "agreement_on_the_conductance_per_area": {"[011]": {"range_across_methods_as_percent_of_their_mean": 8, "it_is": "below the bulk's in every method"}, "[01-1]": {"range_across_methods_as_percent_of_their_mean": 8, "it_is": "below the bulk's in every method"}}, "inside_the_film": {"about": "In r²SCAN.", "layers": 11, "spacings_of_the_top_layers_in_the_bulk_and_here_A": [[0.945, 0.991], [0.945, 0.899], [0.945, 0.932]]}, "structure_in_r²SCAN": {"repeat_A": [[5.3436, 0.0, 0.0], [0.0, 5.3436, 0.0]], "currents'_directions": {"[011]": [1.0, 0.0, 0.0], "[01-1]": [0.0, 1.0, 0.0]}, "atoms_A": [["Al", 10.687, 1.375, 7.472], ["Al", 10.687, 3.969, 7.472], ["Sc", 8.015, 2.672, 8.463], ["Al", 9.368, 0.0, 9.362], ["Al", 6.662, 0.0, 9.362], ["Sc", 10.687, 2.672, 10.294], ["Al", 8.015, 4.012, 11.255], ["Al", 8.015, 1.332, 11.255], ["Sc", 10.687, 0.0, 12.2], ["Al", 6.675, 2.672, 13.145], ["Al", 9.355, 2.672, 13.145], ["Sc", 8.015, 0.0, 14.106], ["Al", 10.687, 1.319, 15.038], ["Al", 10.687, 4.025, 15.038], ["Sc", 8.015, 2.672, 15.937], ["Al", 9.313, 0.0, 16.928], ["Al", 6.718, 0.0, 16.928]]}, "run_times": ["r²SCAN relaxation of a bulk crystal, in VASP, 4 runs (1 to 6 atoms): 12 to 64 s each on 16 vCPUs (AMD EPYC, Intel Xeon).", "r²SCAN bands of a bulk crystal, in VASP (6 atoms): 195 s on 32 vCPUs (AMD EPYC).", "PBEsol relaxation of a bulk crystal, in VASP, 4 runs (1 to 6 atoms): 6 to 39 s each on 16 vCPUs (AMD EPYC, Intel Xeon).", "PBEsol bands of a bulk crystal, in VASP (6 atoms): 81 s on 32 vCPUs (AMD EPYC).", "RPBE relaxation of a bulk crystal, in VASP, 4 runs (1 to 6 atoms): 6 to 61 s each on 16 vCPUs (AMD EPYC, Intel Xeon).", "RPBE bands of a bulk crystal, in VASP (6 atoms): 93 s on 32 vCPUs (AMD EPYC).", "PBEsol relaxation of a film, in VASP, 2 runs (17 atoms): 115 to 712 s each on 16 vCPUs (AMD EPYC).", "r²SCAN relaxation of a film, in VASP (17 atoms): 348 s on 16 vCPUs (AMD EPYC).", "r²SCAN single point of a film, in VASP, 2 runs (17 atoms): 359 to 1,046 s each on 16 vCPUs (AMD EPYC).", "r²SCAN bands of a film, in VASP (17 atoms): 11,931 s on 16 vCPUs (AMD EPYC).", "r²SCAN single point of a bulk crystal, in VASP, 2 runs (1 to 6 atoms): 20 to 249 s each on 16 vCPUs (AMD EPYC).", "PBEsol bands of a film, in VASP (17 atoms): 3,080 s on 16 vCPUs (Intel Xeon).", "PBEsol single point of a bulk crystal, in VASP, 2 runs (1 to 6 atoms): 5 to 67 s each on 16 vCPUs (AMD EPYC).", "RPBE bands of a film, in VASP (17 atoms): 2,033 s on 32 vCPUs (AMD EPYC).", "RPBE single point of a bulk crystal, in VASP, 2 runs (1 to 6 atoms): 37 to 66 s each on 16 vCPUs (AMD EPYC)."]}